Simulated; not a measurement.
{"material": "amorphous SiO₂/largely crystalline HfO₂ with an oxide layer of 75% Al and 25% B", "family": "dipole layers between amorphous silica and largely crystalline hafnia", "design": {"dopant": "Al", "codopant": "B", "share": 25}, "added_cations_1e14_per_cm2": {"Al": 5.44, "B": 1.81}, "method": "Learned potentials made this structure. NEP89 quenched the two films, and PET-MAD relaxed them, and then, with every mass set to 25 u, melted the middle of the stack at 5000 K, held it at 3200 K for 4.5 ps, cooled it to 1400 K in 9 ps and then to 100 K, and relaxed it. r²SCAN at 500 eV (PAW, Γ point, dipole correction) then relaxed it for up to 12 steps, towards 0.12 eV/Å. Atoms tagged 0 stayed where the potentials put them, and those tagged 2 moved as one body. The undoped stacks' and crystalline oxides' values were calculated beforehand in the DFT code, with the same PAW files. A threshold shift is the vacuum step of a blank, which is the same stack with a layer of HfO₂, less this stack's.", "check_against_measurements": "This method missed its check: for six elements, differences between mean shifts were 0.32 V off, where 0.25 was allowed and predicting no change gives 0.44. That supports a large change's direction, and not its size. The other quantities are unchecked. Measured with Al alone, in other stacks: +40 mV for each 10¹⁴/cm² (Suarez-Segovia et al., IEEE Electron Device Letters), and +0.12 V for 0.56 nm of its oxide (Zheng et al., IEEE Transactions on Electron Devices, 2022). No measured shift was compared for B.", "limits": "There is no silicon channel, gate metal or fixed charge, and the layer was put at the interface by hand. The potentials have no explicit long-range electrostatics. PET-MAD's energies favour large dipoles more than r²SCAN's do, so it probably exaggerates differences between layers. The slab's free faces can set its gap. The melt's height is fixed by an assumed volume for each oxide, which the added thickness mostly repeats.", "note": "This is one small glass. Its step scatters from glass to glass by 0.6 to 1.2 V, depending on the layer, so only the mean of many is a prediction. A state's shares are as the DFT code divides it among the atoms, and another division would give other shares.", "zero_of_the_shifts": "The blank only adds HfO₂ to HfO₂, which should shift nothing, yet its vacuum step lies 0.26 ± 0.05 V from that of the stack with no layer, for an unknown cause. So the zero of these shifts is unsure by about that much, and those from the blank were mostly more negative than the measured ones.", "threshold_shift_of_all_cells_V": {"mean": 0.13, "standard_error": 0.077, "cells": 128, "mean_from_the_stack_with_no_layer": 0.394}, "r2SCAN": {"vacuum_step_hafnia_less_silica_eV": -1.403, "slab_gap_eV": 4.241, "highest_filled_state_shares": {"Si": 0.0, "O": 0.94, "Hf": 0.03, "Al": 0.03, "B": 0.0}, "lowest_empty_state_shares": {"Si": 0.0, "O": 0.4, "Hf": 0.6, "Al": 0.0, "B": 0.0}, "threshold_shift_V": -0.077, "largest_force_left_eV_per_angstrom": 0.092, "dopants": {"Al": {"effective_coordination_number": 4.06, "oxygen_bond_angstrom": 1.782, "share_of_its_oxygens_on_Si": 0.43, "share_of_its_oxygens_on_Hf": 0.57}, "B": {"effective_coordination_number": 3.35, "oxygen_bond_angstrom": 1.424, "share_of_its_oxygens_on_Si": 0.14, "share_of_its_oxygens_on_Hf": 0.71}}, "Si_O_Si_bridges": 43, "oxygens_on_one_Si": 10, "O_O_bonds": 0}, "structure_from_the_learned_potentials": {"cell_angstrom": [10.5, 10.5, 28.0], "elements": "Si O Si O O O O O O Si O O Si O O O Si O O O Si O O O Si O O O O O Si O Si Si Si Si Si Si O O O O O Si Si O O O Si O O Si O Si Si O O Si O Si O O O O Si O O O O O Si O O Hf O O O O O O O O Hf Hf O Hf O O Hf O O O O O O O O O Hf Hf Hf Hf Hf Hf Hf O Hf O O O O O Hf Hf Hf Hf O O O Hf O O O Hf O O O Hf O O O O O Hf Hf O O O O Hf O Hf O O Al Al Al O Al B O Al O O O O O B O Al O O O O", "tags": "00101001100001000111111100000101000011100011011011010110011001000110111021122122111211212121211222121211122111121121221122221122221212211212122111111111111111111111", "positions_angstrom": [[4.132, 8.754, 5.734], [2.688, 8.373, 5.032], [9.697, 10.112, 12.147], [7.721, 10.191, 6.095], [8.324, 7.484, 14.709], [3.812, 10.216, 6.342], [1.936, 1.716, 5.852], [4.279, 2.759, 10.058], [3.803, 8.865, 12.098], [5.612, 3.394, 6.446], [0.353, 2.418, 7.942], [10.269, 0.332, 6.448], [8.254, 7.881, 8.269], [9.595, 2.759, 10.133], [8.756, 3.938, 7.704], [3.432, 5.638, 8.152], [9.342, 2.672, 8.536], [1.745, 2.429, 10.308], [2.952, 6.431, 12.324], [6.797, 2.079, 10.29], [3.91, 7.386, 11.445], [6.319, 4.612, 10.408], [6.414, 1.699, 12.953], [1.059, 6.916, 9.652], [0.407, 1.832, 6.404], [3.043, 1.366, 8.122], [9.001, 9.326, 8.252], [4.945, 4.82, 6.022], [0.233, 7.231, 5.353], [10.184, 8.78, 11.344], [9.237, 6.753, 5.792], [3.521, 7.543, 9.86], [8.638, 3.799, 6.077], [2.546, 6.866, 8.777], [3.883, 5.871, 6.597], [1.753, 7.31, 5.879], [10.195, 7.326, 10.511], [5.021, 1.51, 13.851], [3.247, 0.275, 10.362], [9.83, 2.774, 5.576], [2.514, 5.866, 5.702], [5.71, 3.415, 8.05], [0.303, 3.339, 12.355], [0.339, 2.27, 11.062], [7.04, 8.724, 5.876], [4.315, 2.845, 14.411], [0.237, 0.815, 11.734], [8.46, 1.379, 8.058], [5.794, 3.245, 9.696], [8.256, 0.22, 11.692], [4.424, 7.41, 6.622], [8.101, 5.886, 14.303], [5.634, 8.903, 5.072], [6.047, 5.397, 11.849], [6.836, 0.998, 11.532], [9.16, 6.843, 7.415], [8.917, 5.226, 5.364], [3.084, 1.732, 9.691], [8.692, 7.356, 9.759], [3.354, 1.25, 6.553], [6.888, 8.104, 7.398], [10.156, 6.166, 11.603], [7.098, 3.296, 5.78], [4.581, 2.198, 6.042], [8.854, 0.055, 7.208], [1.764, 4.47, 13.635], [5.755, 10.348, 11.152], [1.863, 7.658, 7.499], [7.313, 5.653, 12.856], [5.452, 6.877, 11.482], [4.191, 10.332, 11.59], [8.114, 7.74, 5.129], [9.114, 1.445, 22.914], [6.67, 1.6, 17.664], [8.142, 3.093, 17.355], [6.304, 1.442, 22.964], [9.114, 4.947, 22.911], [8.139, 8.535, 19.28], [1.374, 3.193, 21.152], [3.87, 8.443, 22.915], [2.901, 8.395, 19.266], [8.047, 4.875, 19.287], [1.861, 8.3, 17.249], [10.409, 10.192, 22.54], [0.71, 3.022, 17.777], [4.036, 3.21, 18.8], [3.865, 1.45, 22.91], [5.343, 4.778, 19.051], [7.742, 1.444, 21.441], [5.573, 3.26, 16.992], [3.906, 6.692, 20.955], [0.202, 8.611, 18.745], [9.12, 8.445, 22.914], [3.102, 3.733, 17.025], [3.063, 6.517, 17.376], [3.862, 4.947, 22.915], [6.304, 4.943, 22.965], [3.899, 3.2, 20.955], [7.004, 4.921, 17.466], [5.159, 6.694, 22.541], [6.828, 8.292, 17.274], [2.493, 4.945, 21.439], [9.46, 3.196, 18.907], [9.575, 6.808, 18.833], [4.337, 6.549, 18.944], [6.625, 3.194, 21.151], [10.411, 6.694, 22.536], [8.557, 9.525, 16.763], [0.991, 0.664, 17.232], [7.956, 1.35, 19.213], [10.495, 1.35, 19.215], [9.151, 3.192, 20.957], [1.541, 4.925, 17.744], [0.978, 0.395, 15.236], [7.741, 4.944, 21.44], [4.441, 9.962, 18.902], [9.154, 10.192, 20.957], [1.055, 4.944, 22.962], [0.477, 8.954, 15.834], [9.413, 10.09, 18.75], [1.054, 1.443, 22.968], [6.311, 8.445, 22.966], [6.628, 10.193, 21.148], [5.154, 3.194, 22.538], [7.274, 5.119, 15.471], [5.496, 8.22, 18.945], [6.63, 6.695, 21.154], [5.162, 10.192, 22.539], [1.378, 10.194, 21.152], [3.904, 10.19, 20.958], [5.455, 8.406, 15.757], [9.154, 6.695, 20.954], [0.998, 2.266, 14.42], [2.497, 8.445, 21.441], [2.49, 1.444, 21.441], [2.434, 1.714, 19.074], [2.752, 4.907, 19.354], [1.38, 6.696, 21.146], [0.031, 4.991, 19.132], [10.405, 3.192, 22.541], [5.295, 0.52, 15.107], [7.746, 8.444, 21.442], [1.061, 8.442, 22.964], [0.545, 6.608, 17.28], [9.321, 8.803, 15.228], [0.152, 5.177, 12.844], [3.492, 5.111, 13.34], [6.183, 10.2, 17.684], [4.101, 9.684, 15.533], [1.124, 3.223, 13.562], [9.79, 9.965, 13.818], [4.353, 3.828, 15.788], [3.032, 8.099, 15.524], [5.574, 6.417, 17.172], [8.158, 6.689, 17.456], [4.094, 5.434, 15.012], [3.451, 9.875, 17.245], [1.138, 1.647, 18.307], [5.15, 1.534, 18.989], [4.315, 6.952, 15.916], [9.597, 5.25, 14.173], [2.706, 0.023, 14.78], [4.885, 4.53, 12.522], [3.978, 0.93, 12.74]]}, "structure_after_r2SCAN": {"cell_angstrom": [10.5, 10.5, 28.0], "elements": "Si O Si O O O O O O Si O O Si O O O Si O O O Si O O O Si O O O O O Si O Si Si Si Si Si Si O O O O O Si Si O O O Si O O Si O Si Si O O Si O Si O O O O Si O O O O O Si O O Hf O O O O O O O O Hf Hf O Hf O O Hf O O O O O O O O O Hf Hf Hf Hf Hf Hf Hf O Hf O O O O O Hf Hf Hf Hf O O O Hf O O O Hf O O O Hf O O O O O Hf Hf O O O O Hf O Hf O O Al Al Al O Al B O Al O O O O O B O Al O O O O", "tags": "00101001100001000111111100000101000011100011011011010110011001000110111021122122111211212121211222121211122111121121221122221122221212211212122111111111111111111111", "positions_angstrom": [[4.132, 8.754, 5.734], [2.688, 8.373, 5.032], [9.659, 10.009, 11.981], [7.721, 10.191, 6.095], [8.208, 7.32, 14.496], [3.812, 10.216, 6.342], [1.936, 1.716, 5.852], [4.288, 2.684, 10.066], [3.83, 8.72, 12.064], [5.612, 3.394, 6.446], [0.353, 2.418, 7.942], [10.269, 0.332, 6.448], [8.254, 7.881, 8.269], [9.571, 2.738, 10.124], [8.756, 3.938, 7.704], [3.432, 5.638, 8.152], [9.342, 2.672, 8.536], [1.744, 2.383, 10.318], [2.967, 6.249, 12.097], [6.783, 2.0, 10.242], [3.942, 7.278, 11.342], [6.392, 4.553, 10.26], [6.454, 1.484, 12.888], [1.075, 6.834, 9.621], [0.407, 1.832, 6.404], [3.043, 1.366, 8.122], [9.001, 9.326, 8.252], [4.945, 4.82, 6.022], [0.233, 7.231, 5.353], [10.228, 8.681, 11.256], [9.237, 6.753, 5.792], [3.547, 7.593, 9.788], [8.638, 3.799, 6.077], [2.546, 6.866, 8.777], [3.883, 5.871, 6.597], [1.753, 7.31, 5.879], [10.197, 7.227, 10.456], [5.046, 1.39, 13.76], [3.201, 0.199, 10.343], [9.83, 2.774, 5.576], [2.514, 5.866, 5.702], [5.71, 3.415, 8.05], [0.201, 3.21, 12.316], [0.31, 2.192, 11.01], [7.04, 8.724, 5.876], [4.235, 2.726, 14.113], [0.206, 0.711, 11.609], [8.46, 1.379, 8.058], [5.793, 3.174, 9.66], [8.232, 0.071, 11.466], [4.424, 7.41, 6.622], [8.065, 5.717, 14.122], [5.634, 8.903, 5.072], [6.096, 5.309, 11.686], [6.818, 0.857, 11.408], [9.16, 6.843, 7.415], [8.917, 5.226, 5.364], [3.08, 1.675, 9.695], [8.679, 7.31, 9.743], [3.354, 1.25, 6.553], [6.888, 8.104, 7.398], [10.157, 6.051, 11.527], [7.098, 3.296, 5.78], [4.581, 2.198, 6.042], [8.854, 0.055, 7.208], [1.754, 4.317, 13.47], [5.732, 10.226, 10.986], [1.863, 7.658, 7.499], [7.395, 5.516, 12.629], [5.487, 6.792, 11.368], [4.193, 10.17, 11.496], [8.114, 7.74, 5.129], [8.852, 1.13, 22.554], [6.399, 1.282, 17.119], [7.895, 2.778, 16.943], [6.043, 1.128, 22.604], [8.853, 4.633, 22.551], [7.937, 8.251, 18.924], [1.113, 2.879, 20.792], [3.608, 8.129, 22.555], [2.681, 8.07, 18.929], [7.756, 4.478, 18.951], [1.679, 8.026, 16.964], [10.147, 9.877, 22.18], [0.463, 2.716, 17.458], [3.806, 2.918, 18.452], [3.603, 1.135, 22.55], [5.077, 4.503, 18.72], [7.48, 1.13, 21.081], [5.348, 3.055, 16.663], [3.644, 6.378, 20.595], [-0.002, 8.372, 18.42], [8.859, 8.131, 22.554], [2.854, 3.455, 16.682], [2.872, 6.238, 17.01], [3.6, 4.633, 22.555], [6.042, 4.628, 22.605], [3.638, 2.886, 20.595], [6.794, 4.627, 17.145], [4.897, 6.379, 22.18], [6.668, 8.004, 17.004], [2.232, 4.63, 21.079], [9.173, 2.869, 18.541], [9.41, 6.584, 18.511], [4.102, 6.264, 18.604], [6.363, 2.88, 20.791], [10.15, 6.379, 22.176], [8.38, 9.344, 16.461], [0.754, 0.364, 16.987], [7.736, 1.054, 18.788], [10.286, 1.085, 18.962], [8.889, 2.878, 20.597], [1.278, 4.625, 17.398], [0.871, 0.207, 15.003], [7.48, 4.63, 21.08], [4.311, 9.675, 18.62], [8.892, 9.878, 20.596], [0.793, 4.63, 22.602], [0.351, 8.74, 15.528], [9.19, 9.872, 18.422], [0.793, 1.128, 22.608], [6.049, 8.131, 22.606], [6.366, 9.878, 20.788], [4.892, 2.88, 22.178], [7.16, 4.903, 15.177], [5.3, 7.896, 18.663], [6.368, 6.381, 20.794], [4.9, 9.878, 22.179], [1.116, 9.88, 20.792], [3.643, 9.876, 20.597], [5.304, 8.235, 15.45], [8.893, 6.381, 20.594], [0.961, 2.136, 14.331], [2.235, 8.131, 21.08], [2.229, 1.13, 21.081], [2.202, 1.449, 18.766], [2.479, 4.617, 18.996], [1.119, 6.381, 20.786], [-0.259, 4.702, 18.744], [10.143, 2.878, 22.181], [5.293, 0.538, 15.162], [7.484, 8.13, 21.082], [0.8, 8.128, 22.603], [0.365, 6.369, 16.971], [9.186, 8.658, 14.981], [0.131, 5.049, 12.758], [3.488, 4.903, 13.078], [6.04, 9.869, 17.477], [3.952, 9.48, 15.326], [1.076, 3.088, 13.471], [9.661, 9.878, 13.634], [4.136, 3.662, 15.519], [2.878, 7.916, 15.234], [5.403, 6.185, 16.846], [7.982, 6.389, 17.181], [3.998, 5.251, 14.739], [3.292, 9.628, 17.0], [0.91, 1.375, 18.04], [4.934, 1.256, 18.538], [4.154, 6.768, 15.617], [9.584, 5.115, 14.092], [2.637, -0.084, 14.603], [4.94, 4.408, 12.315], [4.051, 0.689, 12.71]]}, "run_times": ["melt and quench of 2 cells with the learned potential PET-MAD, 64 runs (164 atoms): 2,180 to 7,327 s each on 4 vCPUs (AMD EPYC, Intel Xeon).", "r²SCAN relaxation, 128 runs (164 atoms): 112 to 1,046 s each on 16 vCPUs (AMD EPYC, Intel Xeon).", "HSE06 single point, 4 runs (164 atoms): 366 to 703 s each on 16 vCPUs (AMD EPYC)."]}